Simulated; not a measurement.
{"formula": "Ag3InGa2", "space_group": "Pmmn", "property": "plasma frequency and Fermi velocity", "method": {"name": "r²SCAN", "program": "The DFT code and BoltzTraP2 26.3.1", "known_error": "In our tests on 28 metals, its plasma frequencies missed the measured ones by 13% in the median and were mostly too high, most of all in the magnets Fe and FeSn, at 1.7 and 2.6 times the measured."}, "notes": ["BoltzTraP2 interpolated the bands from 2772 irreducible k-points. The sums over the Fermi surface are at 300 K, without spin–orbit coupling. The plasma frequency is Drude's, unscreened. All electrons are taken to have one mean free path λ, which isn't calculated. Correlations that make electrons heavier are left out."], "values": {"plasma_frequency_eV": 6.84, "rms_fermi_velocity_1e5_m_per_s": 10.4, "resistivity_times_mean_free_path_1e-16_ohm_m2": 11.8, "lowest_plasma_frequency_eV": 6.27, "highest_plasma_frequency_eV": 7.31, "resistivity_times_mean_free_path_along_best_axis_1e-16_ohm_m2": 10.5, "resistivity_times_mean_free_path_along_worst_axis_1e-16_ohm_m2": 14.3}, "structure": {"origin_choice": 2, "cell": {"a": 3.948, "b": 9.939, "c": 5.579}, "sites": [["Ag", "2a", 0.25, 0.25, 0.1341], ["Ag", "4e", 0.25, 0.5788, 0.127], ["In", "2a", 0.25, 0.25, 0.6324], ["Ga", "4e", 0.25, 0.5768, 0.6362]], "relaxed_in": "r²SCAN", "starting_structure": "a calculated one from the Alexandria database"}, "ground_state": {"method": "r²SCAN", "program": "dft", "energy_above_hull_meV_per_atom": 62, "magnetic_order": "none"}, "notes_on_the_results": {"notes": ["The plasma frequency is 7.31 eV along a, 6.89 along b and 6.27 along c, with a root mean square of 6.84. On their own k-mesh, these sums have 0.30 states per eV and atom at the Fermi level.", "The resistivity times λ is 10.5 × 10⁻¹⁶ Ω m² along a, 11.2 along b and 14.3 along c, with a harmonic mean of 11.8."]}, "run_times": {"this_property": ["r²SCAN single point with band energies, 12 runs (12 atoms, 210 k-points): from 10 s (bands at 72 k-points) to 34 s (bands at 924 k-points) on 16 vCPUs, summing to 5.3 min.", "BoltzTraP2, band interpolation and Boltzmann transport, 5 runs (12 atoms, 8 bands): from 14 s (72 irreducible k-points) to 51 s (2,772 irreducible k-points) on 4 vCPUs (Intel Xeon), summing to 2.0 min.", "Together these used 92 vCPU-minutes."]}}